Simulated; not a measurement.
{"formula": "CaB2S3O13", "space_group": "P2_1/m", "property": "Seebeck coefficient against doping and temperature", "of": {"carriers": "holes"}, "method": {"name": "Boltzmann equation at a constant relaxation time, on r²SCAN's bands with spin–orbit coupling", "program": "The DFT code and BoltzTraP2 26.3.1", "known_error": "In our only tests with gaps over 1 eV in r²SCAN, on three oxides and TiCoSb, whose gaps reach 2.2 eV, it fell short of all 14 measured coefficients, typically by a third. Our checks add no k-points between the lines that a note describes, so a value can occasionally be off by several times what they show, above all where many bands cross near an edge, as in a supercell."}, "notes": ["Each mass is that of one parabolic band with as many holes and the same conductivity or Seebeck coefficient.", "While one sign of carrier conducts, the coefficient depends on how the relaxation time changes with energy, and not on its length. The second set of values has scattering in proportion to the density of states, which in doped crystals missed measurements by more, nearly always falling short, and sometimes had the wrong sign.", "The highest power factor is sought among the dopings of 10¹⁷ to 10²¹ per cm³ that give the coefficient the carriers' own sign, and leave the Fermi level within 0.5 eV of the gap.", "Doping only moves the Fermi level in the static crystal's bands, which is crude at 10²¹ per cm³. Phonon drag and polarons are left out, and whether the crystal can be so doped or so heated isn't calculated.", "The remaining notes are on the crystal's structure and ground state.", "The gap in r²SCAN is typically 20 to 30% too narrow, by our tests."], "caution": "Some of these results are doubtful; see the notes after them.", "values": {"net_doping_per_cm3": [1e+18, 1e+19, 1e+20, 1e+21], "seebeck_coefficient_microvolt_per_K": {"300 K": [760, 562, 364, 168], "600 K": [824, 626, 428, 231], "900 K": [860, 662, 463, 266]}, "seebeck_coefficient_with_scattering_by_density_of_states_microvolt_per_K": {"300 K": [719, 521, 325, 145], "600 K": [806, 608, 410, 216], "900 K": [849, 651, 453, 256]}, "seebeck_coefficient_by_axis_microvolt_per_K": {"best conducting": {"300 K": [766, 567, 369, null], "600 K": [null, null, null, null], "900 K": [null, null, null, null]}, "second": {"300 K": [729, 531, 333, 146], "600 K": [878, 680, 483, 299], "900 K": [927, 729, 531, 334]}, "third": {"300 K": [798, 600, 405, 238], "600 K": [857, 658, 459, 251], "900 K": [862, 664, 465, 266]}}, "conductivity_over_relaxation_time_1e18_per_ohm_m_s": {"300 K": [0.0029, 0.029, 0.29, 2.6], "600 K": [null, null, null, null], "900 K": [null, null, null, null]}, "conductivity_over_relaxation_time_by_axis_1e18_per_ohm_m_s": {"best conducting": {"300 K": [0.0068, 0.068, 0.67, null], "600 K": [null, null, null, null], "900 K": [null, null, null, null]}, "second": {"300 K": [0.0017, 0.017, 0.16, 1.3], "600 K": [0.0012, 0.012, 0.12, 1.2], "900 K": [0.0013, 0.013, 0.13, 1.3]}, "third": {"300 K": [0.00035, 0.0035, 0.034, 0.3], "600 K": [0.00037, 0.0037, 0.037, 0.35], "900 K": [0.00031, 0.0031, 0.031, 0.29]}}, "fermi_level_below_the_valence_band_top_eV": {"300 K": [-0.17, -0.11, -0.05, 0.01], "600 K": [-0.4, -0.28, -0.16, -0.04], "900 K": [-0.64, -0.46, -0.29, -0.1]}, "conductivity_mass_in_electron_masses": {"300 K": [9.6, 9.6, 9.7, 11], "600 K": [null, null, null, null], "900 K": [null, null, null, null]}, "seebeck_mass_in_electron_masses": {"300 K": [7.9, 7.9, 7.8, 7.2], "600 K": [6.5, 6.5, 6.5, 6.2], "900 K": [5.7, 5.7, 5.7, 5.5]}, "highest_power_factor_over_relaxation_time_1e10_W_per_m_K2_s": {"300 K": 7.3, "600 K": null, "900 K": null}, "doping_at_that_power_factor_per_cm3": {"300 K": 8e+20, "600 K": null, "900 K": null}, "seebeck_coefficient_at_that_power_factor_microvolt_per_K": {"300 K": 187, "600 K": null, "900 K": null}, "gap_of_these_bands_eV": 7.3}, "structure": {"cell": {"a": 4.422, "b": 11.811, "c": 8.576, "beta": 106.45}, "sites": [["Ca", "2e", 0.2092, 0.25, 0.0853], ["B", "4f", 0.1314, 0.1449, 0.6682], ["S", "2e", 0.7895, 0.25, 0.399], ["S", "4f", 0.2931, 0.556, 0.1908], ["O", "2e", 0.1374, 0.25, 0.7479], ["O", "2e", 0.46, 0.25, 0.3888], ["O", "2e", 0.8328, 0.25, 0.2377], ["O", "4f", -0.0042, 0.0526, 0.7457], ["O", "4f", 0.0461, 0.6475, 0.5075], ["O", "4f", 0.2428, 0.6335, 0.0559], ["O", "4f", 0.3585, 0.0587, 0.1558], ["O", "4f", 0.4485, 0.1011, 0.6648]], "relaxed_in": "r²SCAN", "starting_structure": "a guess, made by putting other elements into another crystal's structure, and relaxing or resizing it with learned potentials"}, "ground_state": {"method": "r²SCAN", "program": "dft", "energy_above_hull_meV_per_atom": 0, "magnetic_order": "none"}, "notes_on_the_results": {"notes": ["The holes are so heavy that they may hop rather than move in bands, which the calculation assumes.", "The bands have a gap of 7.30 eV, against a gap of 7.30 eV without spin–orbit coupling.", "Within 0.3 eV of their top, the valence bands have maxima at the zone-boundary point k = (0.5, 0, −0.5) (one valley), at the zone-boundary point k = (0.5, 0.5, 0) (one valley, 0.08 eV lower), at the zone-boundary point k = (0.5, 0, 0) (one valley, 0.11 eV lower), at the zone-boundary point k = (0.5, 0, 0) (one valley, 0.14 eV lower) and further off at other points. Here k is in the reciprocal axes of the conventional cell. Valleys with a barrier of under 15 meV between them count as one. Where two bands cross, the interpolation can make the crossing look like a valley.", "The sums count the calculated bands' states within 1.2 eV of the band edges, with BoltzTraP2's limit on the Fermi function's argument (fd._FD_XMAX) set to 60. For the second set, our script finds the mean squared velocity at each energy in bins of 0.005 meV, on up to eight randomly shifted k-meshes.", "BoltzTraP2 interpolated the bands from 513 k-points that symmetry leaves distinct, and misses further points near the edges by about 2 meV. The crystal's lattice planes lie up to 11.8 Å apart, so each k-point near a band edge was put on a line of 16 across the zone, at right angles to those planes. As a check, the sums were repeated with lines of half as many, and with a Fourier series that is smoother from one line to the next, each time with other random shifts. That changes the given tables of Seebeck coefficients and conductivities by 5% or less, with a coefficient's size taken as at least 86 μV/K and at most 500. Any that it changes by over 5%, or doesn't give, is null, as is an axis's coefficient wherever its conductivity is. So is any mass or power factor that rests on one, or itself changes by over 10%, or whose best doping isn't settled.", "The values without an axis are for grains of all orientations side by side. In so low a symmetry the axes are the conductivity's principal ones, which are found anew at each doping and temperature. It can conduct under 5% as well along the third as it does at best, so the coefficient there is of little use."]}, "run_times": {"this_property": ["r²SCAN+SOC single point with band energies, 3 runs (38 atoms, 20 k-points): from 67 s (bands at 18 k-points) to 1.8 min (bands at 75 k-points) on 16 vCPUs (Intel Xeon), summing to 4.6 min.", "r²SCAN+SOC single point with band energies, 3 runs (38 atoms, 20 k-points): from 2.4 min (bands at 142 k-points) to 4.0 min (bands at 141 k-points) on 16 vCPUs (Intel Xeon), summing to 8.9 min.", "BoltzTraP2, band interpolation and Boltzmann transport, 3 runs (38 atoms, 27 bands): from 40 s to 53 s (both of those: 513 irreducible k-points) on 4 vCPUs (AMD EPYC), summing to 2.3 min.", "BoltzTraP2, band interpolation and search for valleys (38 atoms, 27 bands, 95 irreducible k-points): 3 s on 4 vCPUs (AMD EPYC).", "Together these used 3.8 vCPU-hours."]}}